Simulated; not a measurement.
{"formula": "PdS2", "space_group": "Pbca", "property": "relaxed structure and ground state", "method": {"name": "r²SCAN+D4", "program": "dft", "in_general": "The crystal is relaxed with density functional theory in a plane-wave PAW code, using r²SCAN+D4, with spin. That is r²SCAN, a meta-GGA functional, with the D4 correction for dispersion forces. DFT starts from a learned potential's guess (PET-MAD or PET-OMat) where that lies near the starting structure, and from the starting structure too where the guess goes far. A few collinear magnetic orders are tried wherever a moment survives, and the relaxation keeps the starting symmetry unless such an order lowers it. All this is at 0 K, for perfectly ordered crystals, without zero-point energy, spin–orbit coupling or a Hubbard U. D4 adds an attraction between pairs of atoms, whose strength goes by their elements, their numbers of neighbours and their estimated charges, and a term for triples. For many elements the pairs' strength can change abruptly with the number of neighbours, which put steps of up to 40 meV per atom in the energies of their measured crystals as we scaled the cells. Such steps turned up with Be, Na, Mg, K, Ca, Cr, Mn, Fe, Co, Ni, Rb, Sr, Tc, Ru, Pd, In, Sn, Cs, Ba, Eu, Re, Os, Tl and Pb, though seldom with some of them. Smaller ones, of up to about 7 meV per atom, also turned up with some of the other elements, most often Mo and W."}, "notes": ["The dispersion term of r²SCAN+D4 can change abruptly with an atom's number of neighbours. As we scaled measured crystals' cells, this put steps of up to 23 meV per atom in the energies of some with Pd. We didn't check this crystal or its elements' references for such a step. One could make its cell and energy wrong."], "structure": {"cell": {"a": 5.477, "b": 5.56, "c": 7.629}, "sites": [["Pd", "4a", 0, 0, 0], ["S", "8c", 0.1048, 0.1104, 0.4189]], "relaxed_in": "r²SCAN+D4", "starting_structure": "a measured one from the Crystallography Open Database", "before_relaxation": {"space_group": "Pbca", "cell": {"a": 5.46, "b": 5.541, "c": 7.531}, "sites": [["Pd", "4a", 0, 0, 0], ["S", "8c", 0.107, 0.112, 0.425]]}}, "values": {"volume_Å3_per_atom": 19.36, "density_g_per_cm3": 4.88, "formation_energy_eV_per_atom": -0.369, "band_gap_eV": 0.18, "least_direct_gap_eV": 1.07, "magnetic_order": "none"}, "measured": ["Measured at an unlisted temperature: a = 5.460 Å, b = 5.541 Å and c = 7.531 Å (Grønvold and Røst, Acta Crystallographica 10, 329, 1957; COD 2310589). The relaxed volume is 2.0% larger. In the measured cell, the relaxed fractional coordinates put every atom within 0.05 Å of its measured place."], "notes_on_the_results": {"notes": ["Relaxed PdS₂: space group Pbca, 12 atoms in the primitive cell, 19.36 Å³ per atom, 4.88 g/cm³", "Neighbours: Pd has 6 S (2 at 2.32, 2 at 2.33 and 2 at 3.30 Å) [PdS₄ square, angles 87 to 93°; 4 more S at 3.43 to 3.50 Å]. S has 1 S at 2.09 Å and 3 Pd (1 at 2.32, 1 at 2.33 and 1 at 3.30 Å). The shortest Pd–Pd distance is 3.90 Å.", "The strongest bonds, judged by their lengths, form layers, and the shortest contact between those is Pd–S at 3.30 Å.", "Formation energy: −0.369 eV per atom, from fcc Pd (space group Fm-3m, ferromagnetic in r²SCAN+D4, unlike the real metal; the moments lower it by about 10 meV per atom) and orthorhombic S₈ (space group Fddd).", "Magnetism: no moments survive from a start with parallel spins.", "Band gap (r²SCAN+D4): 0.18 eV, indirect, from Γ to a point near k = (0.4, 0.46, 0). The least direct gap is 1.07 eV, at a point near k = (0.27, 0, 0). Here k is in the reciprocal axes of the conventional cell."]}, "run_times": {"this_calculation": ["r²SCAN+D4 single point, 4 runs (12 atoms): from 5 s (72 k-points, light settings) to 17 s (36 k-points, spin-polarised) on 4 vCPUs (AMD EPYC), summing to 46 s.", "r²SCAN+D4 relaxation (12 atoms, 72 k-points, 11 steps): 83 s on 4 vCPUs (AMD EPYC).", "r²SCAN+D4 relaxation (12 atoms, 180 k-points, 2 steps): 9 s on 16 vCPUs (AMD EPYC).", "r²SCAN+D4 single point with band energies (12 atoms, 96 k-points, bands at 117 k-points): 8 s on 16 vCPUs (AMD EPYC).", "r²SCAN+D4 single point with band energies, 2 runs (12 atoms, 96 k-points, bands at 16 k-points): 8 to 9 s each on 4 vCPUs (AMD EPYC).", "Together these used 14 vCPU-minutes."]}}